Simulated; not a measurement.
{"formula": "Mn5Co4Ru", "space_group": "P4/mmm", "property": "Bader charges", "method": {"name": "r²SCAN, with Bader's analysis of the density", "program": "our DFT code", "known_error": "In our tests on over 100 crystals, our DFT code's and VASP's mean charges of an element differed by 0.01 e in the median, and by about 0.3 e at most, in perchlorates, where our DFT code's match a calculation with all the electrons."}, "notes": ["Sites are numbered by element in the order of the structure's list, and are given only where an element's atoms differ by 0.05 e or more.", "A Bader charge is not an oxidation state: in a salt it's usually smaller, and in an alloy it also counts how the atoms share the space.", "Our own script averages the atoms' charges, and gives any maximum of the density on a bond between two like atoms of a non-metal or metalloid to those atoms.", "Electrons between the atoms, as in an electride, count as an atom's unless the density has a maximum there.", "The remaining notes are on the crystal's structure and ground state.", "r²SCAN puts the magnetic metals Cr, Fe and Co too low in energy beside many of their compounds, so one that has been made can seem unstable, most of all where that element is among its competing phases.", "r²SCAN can give a metal moments that are too large, or that the real one lacks, and can choose the wrong order.", "r²SCAN's large moments on Mn made several metals' volumes over 5% too large in our tests."], "values": {"mean_charges_e": {"Mn": 0.51, "Co": -0.47, "Ru": -0.65}, "charges_of_unlike_sites_e": {"Mn1": 0.48, "Mn2": 0.48, "Mn3": 0.55}, "mean_basin_volumes_Å3": {"Mn": 10.5, "Co": 12.5, "Ru": 16.3}}, "structure": {"cell": {"a": 2.863, "c": 14.515}, "sites": [["Mn", "1a", 0, 0, 0], ["Mn", "2g", 0, 0, 0.1943], ["Mn", "2g", 0, 0, 0.3889], ["Co", "2h", 0.5, 0.5, 0.0969], ["Co", "2h", 0.5, 0.5, 0.293], ["Ru", "1d", 0.5, 0.5, 0.5]], "relaxed_in": "r²SCAN", "starting_structure": "a calculated one from the Alexandria database"}, "ground_state": {"method": "r²SCAN", "program": "our DFT code", "energy_above_hull_meV_per_atom": 57, "magnetic_order": "ferrimagnetic"}, "run_times": {"this_property": ["Our DFT code, r²SCAN single point with Bader charges (10 atoms, 784 k-points, spin-polarised): 74 s on 16 vCPUs (Intel Xeon)."]}}